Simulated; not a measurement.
{"formula": "Zr3TiAu4", "space_group": "P4mm", "property": "Bader charges", "method": {"name": "r²SCAN, with Bader's analysis of the density", "program": "our DFT code", "known_error": "In our tests on over 100 crystals, our DFT code's and VASP's mean charges of an element differed by 0.01 e in the median, and by about 0.3 e at most, in perchlorates, where our DFT code's match a calculation with all the electrons."}, "notes": ["Sites are numbered by element in the order of the structure's list, and are given only where an element's atoms differ by 0.05 e or more.", "A Bader charge is not an oxidation state: in a salt it's usually smaller, and in an alloy it also counts how the atoms share the space.", "Our own script averages the atoms' charges, and gives any maximum of the density on a bond between two like atoms of a non-metal or metalloid to those atoms.", "Electrons between the atoms, as in an electride, count as an atom's unless the density has a maximum there.", "The values leave out spin–orbit coupling."], "values": {"mean_charges_e": {"Zr": 1.07, "Ti": 1.02, "Au": -1.06}, "charges_of_unlike_sites_e": {"Zr1": 0.95, "Zr2": 1.13, "Au1": -1.08, "Au2": -1.03, "Au3": -1.05}, "mean_basin_volumes_Å3": {"Zr": 16.8, "Ti": 13.4, "Au": 22.4}}, "structure": {"cell": {"a": 4.945, "c": 6.279}, "sites": [["Zr", "1a", 0, 0, 0], ["Zr", "2c", 0.5, 0, 0.2995], ["Ti", "1b", 0.5, 0.5, 0.0059], ["Au", "1a", 0, 0, 0.5252], ["Au", "1b", 0.5, 0.5, 0.5332], ["Au", "2c", 0.5, 0, 0.7877]], "relaxed_in": "r²SCAN", "starting_structure": "a calculated one from the Open Quantum Materials Database"}, "ground_state": {"method": "r²SCAN", "program": "our DFT code", "energy_above_hull_meV_per_atom": 41, "magnetic_order": "none"}, "run_times": {"this_property": ["Our DFT code, r²SCAN single point with Bader charges (8 atoms, 588 k-points): 1.7 min on 4 vCPUs (Intel Xeon)."]}}